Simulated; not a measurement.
{"formula": "SrMnCuGe2", "space_group": "I-4m2", "property": "surface energy and work function", "of": {"face": "(1 0 3)", "terminations": ["Mn, with Ge at 0.33 Å beneath it as cut", "Cu, with Ge at 0.33 Å beneath it as cut"]}, "method": {"name": "r²SCAN on a slab", "program": "dft", "known_error": "In our r²SCAN tests on four faces of Fe and Ni, work functions were 0.25 to 1.0 eV too low, and Fe's mean surface energy matched measurement; other magnets' are untested."}, "notes": ["The slab was started in the crystal's magnetic order, and no other was tried at the face.", "The surface stress is rough: in our test on one face of a metal, it went from 0.8 to 1.9 N/m with the mesh and the thickness.", "The moments are sizes, for each element's outermost atoms, however deep those lie. Each is within a sphere whose radius is about 0.4 of its atom's shortest bond, so a change in that bond at the face changes the value by that alone.", "The cut breaks 11.2 Sr–Ge (3.30 Å), 8.4 Sr–Cu (3.42 Å), 8.4 Sr–Mn (3.42 Å), 5.6 Mn–Cu (3.02 Å), 2.8 Cu–Ge (2.52 Å), 2.8 Ge–Ge (2.65 Å) and 2.8 Mn–Ge (2.52 Å) bonds per nm², for the two new faces together.", "The slab's two sides differ, so its energy and stress are their means, and any pair of numbers is in the order of the terminations.", "The slab is bare and stoichiometric. A learned potential (PET-OMat) chose its cut and starting positions, from which r²SCAN relaxed it, with its middle held. A reconstruction may have been missed, and no other thickness was tried.", "The remaining notes are on the crystal's structure and ground state.", "r²SCAN can give a metal moments that are too large, or that the real one lacks, and can choose the wrong order."], "caution": "The crystal's structure or ground state is in some doubt; see the notes after the results.", "structure": {"cell": {"a": 4.269, "c": 10.676}, "sites": [["Sr", "2a", 0, 0, 0], ["Mn", "2c", 0, 0.5, 0.25], ["Cu", "2d", 0, 0.5, 0.75], ["Ge", "4e", 0, 0, 0.376]], "relaxed_in": "r²SCAN", "starting_structure": "a calculated one from the Alexandria database", "slab": {"atoms": 40, "thickness_A": 10.9, "surface_cell": {"a": 4.27, "b": 16.67, "gamma": 90.0}}}, "values": {"mean_surface_energy_J_per_m2": 0.87, "work_function_eV": [3.43, 3.79], "mean_tensile_surface_stress_averaged_over_directions_N_per_m": 0.5, "outer_atoms_move_out_from_slab_middle_A": [{"Mn": -0.16}, {"Cu": -0.49}], "moment_within_spheres_of_topmost_atoms_μB": [{"Mn": 3.86}, {"Mn": 3.61}], "their_moment_within_spheres_in_the_crystal_μB": [{"Mn": 3.77}, {"Mn": 3.77}]}, "ground_state": {"method": "r²SCAN", "program": "dft", "energy_above_hull_meV_per_atom": 12, "magnetic_order": "antiferromagnetic", "kind_of_order_is_decided_in_this_method": false}, "notes_on_the_results": {"notes": ["The remaining notes are on the crystal's structure and ground state.", "The magnetic order is undecided, since the lowest states are too close to rank with confidence."]}, "run_times": {"this_property": ["The learned potential PET-OMat, first guess at the structure, which DFT may not use (10 atoms): 13 s on 4 vCPUs (AMD EPYC).", "The learned potential PET-OMat, screening and relaxations of candidate slabs, 3 runs (at most 96 atoms): from 23 s (1 face) to 3.0 min (13 faces) on 16 vCPUs (AMD EPYC), summing to 4.7 min.", "r²SCAN relaxation in a fixed cell, 5 runs (spin-polarised, cell with vacuum): from 19 s (10 atoms, 81 k-points, 4 steps) to 2.0 min (30 atoms, 36 k-points, 5 steps) on 16 vCPUs (AMD EPYC), summing to 5.7 min.", "r²SCAN single point, 9 runs (spin-polarised): from 31 s (10 atoms, 1,183 k-points) to 2.3 min (40 atoms, 52 k-points, cell with vacuum) on 16 vCPUs, summing to 11 min.", "Together these used 5.6 vCPU-hours.", "These runs were for 5 cuts of its faces together."]}}